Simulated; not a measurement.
{"formula": "Y2IrAu3Ga4", "space_group": "P-4m2", "property": "Bader charges", "method": {"name": "r²SCAN, with Bader's analysis of the density", "program": "our DFT code", "known_error": "In our tests on over 100 crystals, our DFT code's and VASP's mean charges of an element differed by 0.01 e in the median, and by about 0.3 e at most, in perchlorates, where our DFT code's match a calculation with all the electrons."}, "notes": ["Sites are numbered by element in the order of the structure's list, and are given only where an element's atoms differ by 0.05 e or more.", "A Bader charge is not an oxidation state: in a salt it's usually smaller, and in an alloy it also counts how the atoms share the space.", "Our own script averages the atoms' charges, and gives any maximum of the density on a bond between two like atoms of a non-metal or metalloid to those atoms.", "Electrons between the atoms, as in an electride, count as an atom's unless the density has a maximum there.", "The values leave out spin–orbit coupling."], "structure": {"cell": {"a": 4.13, "c": 11.083}, "sites": [["Y", "2g", 0, 0.5, 0.2408], ["Ir", "1a", 0, 0, 0], ["Au", "1b", 0.5, 0.5, 0], ["Au", "2g", 0, 0.5, 0.6437], ["Ga", "1c", 0.5, 0.5, 0.5], ["Ga", "1d", 0, 0, 0.5], ["Ga", "2g", 0, 0.5, 0.8676]], "relaxed_in": "r²SCAN", "starting_structure": "a calculated one from the Alexandria database"}, "values": {"mean_charges_e": {"Y": 1.81, "Ir": -1.04, "Au": -1.29, "Ga": 0.32}, "charges_of_unlike_sites_e": {"Au1": -0.87, "Au2": -1.5, "Ga1": 0.37, "Ga2": 0.36, "Ga3": 0.28}, "mean_basin_volumes_Å3": {"Y": 16.0, "Ir": 22.7, "Au": 24.9, "Ga": 15.0}}, "ground_state": {"method": "r²SCAN", "program": "our DFT code", "energy_above_hull_meV_per_atom": 67, "magnetic_order": "none"}, "run_times": {"this_property": ["Our DFT code, r²SCAN single point with Bader charges (10 atoms, 432 k-points): 77 s on 4 vCPUs (Intel Xeon)."]}}